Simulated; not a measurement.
{"material": "Pm-3m HfIr₃(111) on P6₄22 TaSi₂(0001)", "family": "joints between two conductors", "design": {"substrate": "TaSi2", "film": "HfIr3", "fit": 1}, "method": "One abrupt interface between two stoichiometric slabs in vacuum, at 0 K, with the film strained to the substrate. Indices are on the axes of each space group's standard setting. Each crystal was relaxed beforehand in r²SCAN+rVV10 in VASP. The learned potential PET-MAD ranked its faces and endings, and with D3 chose the arrangement, and but for magnetic metals and some other magnets set the film's thinning and inner displacements and each slab's far face, which DFT holds as they are. r²SCAN+rVV10 in our DFT code (PAW, 480 eV, dipole correction) relaxed up to 6 Å on each side of the interface, and the same atoms of each slab alone, for up to three pairs of endings. The values are those of the pair with the highest work of separation less the cost of its two cuts, which is the potential's less what the bare slabs gain in DFT.", "check_against_measurements": {"summary": "The works were compared with published values for 30 pairs. The 6 pairs of solid elements, whose values rest on estimated surface energies, were 0.27 J/m² off (root mean square), but the 24 of a metal on a carbide, nitride or boride, mostly measured as liquid drops and then raised by 28% (the median by which the solid metals' calculated surface energies exceed their liquids' measured surface tensions), were 1.3 J/m² too high on average, and their differences hardly beat predicting none (1.15 against 1.26 J/m²). The work functions of 41 faces, nearly all of elements, were 0.31 eV off, and 0.11 eV too low on average. Works between other compounds, and the distance, are unchecked. About a fifth of the library was added after this comparison: most of its magnets, ordered alloys and semimetals, every crystal of over 24 atoms, and those with Pr, Nd or a noble gas.", "properties": {"work of separation": {"bar": "missed, with an error in a change of 1.18 J/m², against a bar of 0.45 and 1.44 for predicting no change", "least_change_taken_as_resolved": "1.45 J/m²"}, "contact potential": {"bar": "missed, with an error in a change of 0.41 eV, against a bar of 0.30 and 0.82 for predicting no change", "least_change_taken_as_resolved": "0.45 eV"}}}, "warnings": ["Nothing tests how far the two crystals would react in time, or whether this interface could be grown. Other faces, endings or oxygen contents can give very different values."], "substrate": {"formula": "TaSi2", "space_group": "P6_422", "lattice_lengths_A": [4.767, 4.767, 6.553], "face": "(0001)", "cells_in_the_ending": 1, "outer_planes_before_relaxing": "TaSi₂, TaSi₂ at 2.2 Å", "on_the_relaxed_bare_face": "each element's outermost atom lies at a depth of 0.0 Å for Si and 0.2 Å for Ta", "bare_work_function_eV": 4.26}, "film": {"formula": "HfIr3", "space_group": "Pm-3m", "lattice_lengths_A": [3.926, 3.926, 3.926], "face": "(111)", "cells_in_the_ending": 1, "outer_planes_before_relaxing": "HfIr₃, HfIr₃ at 2.3 Å", "on_the_relaxed_bare_face": "each element's outermost atom lies at a depth of 0.0 Å for Hf and 0.0 Å for Ir", "note": "The lattice lengths are the unstrained crystal's, and the bare levels the strained film's.", "bare_work_function_eV": 4.96}, "fit": "3 cells of HfIr₃(111) on 4 of TaSi₂(0001), with [11-2] along [11-20], in 78.7 Å² and 144 atoms; the film is strained by −0.9% and −0.9% in the plane and +0.5% along its normal", "values": {"work_of_separation_J_per_m2": 5.41, "shortest_distance_across_A": 2.43, "contact_potential_eV": 0.7}, "standard_errors": {}, "definitions": {"work_of_separation_J_per_m2": "The energy to part the interface into two relaxed slabs, with the film still strained.", "shortest_distance_across_A": "The shortest distance between an atom of the substrate and one of the film.", "contact_potential_eV": "The film's work function less the substrate's, on the bare faces that join."}, "search": ["the learned potential PET-MAD, with D3's dispersion, relaxed 32 placings, and has a work of separation of 5.59 J/m² for this one", "TaSi₂ ends, before relaxing and in one cell of its face, in TaSi₂, TaSi₂ at 2.2 Å", "HfIr₃ ends, before relaxing and in one cell of its face, in HfIr₃, HfIr₃ at 2.3 Å"], "other_endings": [], "bonding": "shortest distance across 2.43 Å (Ir–Si, the film's atom first); contacts within 1.17 times their covalent radii and 0.7 Å of both atoms' shortest: Ir–Si 22.9 per nm² at 2.43–2.63 Å, Ir–Ta 11.4 per nm² at 2.67–2.79 Å, Hf–Si 7.6 per nm² at 2.78–2.88 Å, Hf–Ta 3.8 per nm² at 2.96–3.03 Å", "structure": {"cell_A": [[9.534, 0.0, 0.0], [-4.767, 8.257, 0.0], [0.0, 0.0, 38.4]], "symbols": "Ta Si Si Ta Si Si Ta Si Si Ta Si Si Ta Si Si Ta Si Si Ta Si Si Ta Si Si Ta Si Si Ta Si Si Ta Si Si Ta Si Si Ta Si Si Ta Si Si Ta Si Si Ta Si Si Ta Si Si Ta Si Si Ta Si Si Ta Si Si Ta Si Si Ta Si Si Ta Si Si Ta Si Si Hf Ir Ir Ir Hf Ir Ir Ir Hf Ir Ir Ir Hf Ir Ir Ir Hf Ir Ir Ir Hf Ir Ir Ir Hf Ir Ir Ir Hf Ir Ir Ir Hf Ir Ir Ir Hf Ir Ir Ir Hf Ir Ir Ir Hf Ir Ir Ir Hf Ir Ir Ir Hf Ir Ir Ir Hf Ir Ir Ir Hf Ir Ir Ir Hf Ir Ir Ir Hf Ir Ir Ir", "substrate_atoms": 72, "positions_from_the_learned_potential_A": [[1.19, 2.06, 7.08], [-1.23, 3.4, 6.97], [3.61, 0.73, 6.97], [2.38, 0.0, 9.17], [2.39, 2.82, 9.18], [-0.0, 1.31, 9.18], [3.58, 2.06, 11.34], [1.24, 3.47, 11.34], [1.14, 0.67, 11.34], [1.2, 2.07, 13.51], [-1.24, 3.47, 13.53], [3.62, 0.66, 13.53], [-2.39, 8.23, 15.74], [2.36, 2.81, 15.7], [0.05, 1.29, 15.66], [3.58, 2.08, 17.82], [1.22, 3.49, 17.96], [1.19, 0.73, 17.95], [-1.19, 6.19, 7.08], [-3.61, 7.53, 6.97], [1.22, 4.86, 6.97], [-0.0, 4.13, 9.17], [0.0, 6.95, 9.18], [-2.38, 5.44, 9.18], [1.19, 6.19, 11.34], [-1.14, 7.59, 11.34], [-1.24, 4.79, 11.34], [-1.19, 6.19, 13.5], [-3.62, 7.6, 13.53], [1.23, 4.79, 13.53], [-0.01, 4.14, 15.74], [-0.04, 6.97, 15.65], [-2.34, 5.42, 15.67], [1.19, 6.24, 17.7], [-1.16, 7.58, 17.95], [-1.14, 4.85, 18.13], [5.96, 2.06, 7.08], [3.54, 3.4, 6.97], [8.37, 0.73, 6.97], [7.15, 0.0, 9.17], [7.15, 2.82, 9.18], [4.77, 1.31, 9.18], [8.34, 2.06, 11.34], [6.01, 3.47, 11.34], [5.91, 0.67, 11.34], [5.96, 2.06, 13.52], [3.53, 3.47, 13.53], [8.39, 0.66, 13.53], [2.4, 8.25, 15.74], [7.13, 2.83, 15.66], [4.79, 1.31, 15.71], [-1.15, 2.09, 17.7], [6.04, 3.41, 17.96], [6.0, 0.75, 17.96], [3.58, 6.19, 7.08], [1.16, 7.53, 6.97], [5.99, 4.86, 6.97], [4.77, 4.13, 9.17], [4.77, 6.95, 9.18], [2.38, 5.44, 9.18], [5.96, 6.19, 11.34], [3.63, 7.59, 11.34], [3.52, 4.79, 11.34], [3.57, 6.19, 13.5], [1.15, 7.6, 13.53], [6.0, 4.79, 13.53], [4.76, 4.13, 15.74], [4.72, 6.94, 15.66], [2.42, 5.42, 15.67], [5.95, 6.18, 17.71], [3.57, 7.63, 18.13], [3.51, 4.89, 17.96], [6.8, 2.14, 31.4], [4.41, 6.27, 31.43], [-0.35, 0.76, 31.42], [2.04, 7.64, 31.43], [3.61, 7.65, 29.21], [6.0, 3.52, 29.2], [6.0, 0.77, 29.2], [-1.15, 2.14, 29.2], [0.44, 2.14, 26.92], [7.59, 0.77, 26.92], [-1.95, 3.52, 26.92], [-4.33, 7.65, 26.92], [6.79, 2.15, 24.68], [4.41, 6.27, 24.63], [-0.36, 0.77, 24.64], [2.03, 7.65, 24.64], [3.62, 7.65, 22.36], [6.01, 3.5, 22.38], [6.0, 0.78, 22.38], [-1.17, 2.15, 22.38], [0.45, 2.14, 20.28], [7.58, 0.79, 20.04], [2.8, 6.26, 20.02], [-4.3, 7.64, 19.98], [2.03, 4.89, 31.4], [4.41, 0.77, 31.43], [4.41, 3.51, 31.42], [2.04, 2.14, 31.43], [3.61, 2.15, 29.21], [1.24, 6.27, 29.2], [1.23, 3.52, 29.2], [3.62, 4.9, 29.2], [5.2, 4.9, 26.92], [2.82, 3.52, 26.92], [2.82, 6.27, 26.92], [5.2, 2.14, 26.92], [2.03, 4.9, 24.68], [4.41, 0.77, 24.64], [4.41, 3.51, 24.64], [2.03, 2.14, 24.64], [3.62, 2.15, 22.31], [1.24, 6.26, 22.37], [1.25, 3.53, 22.39], [3.6, 4.89, 22.38], [5.2, 4.88, 20.28], [2.8, 3.55, 20.0], [2.8, 0.72, 20.02], [5.25, 2.14, 19.99], [-2.74, 7.64, 31.4], [-0.36, 3.52, 31.43], [-0.35, 6.27, 31.42], [-2.73, 4.89, 31.43], [-1.15, 4.9, 29.21], [1.24, 0.76, 29.2], [-3.53, 6.27, 29.2], [-1.15, 7.65, 29.2], [0.44, 7.65, 26.92], [-1.95, 6.27, 26.92], [2.82, 0.77, 26.92], [0.44, 4.9, 26.92], [-2.74, 7.65, 24.68], [-0.36, 3.52, 24.64], [-0.35, 6.27, 24.64], [-2.74, 4.9, 24.63], [-1.15, 4.9, 22.36], [1.25, 0.75, 22.39], [-3.52, 6.29, 22.36], [-1.17, 7.65, 22.39], [0.43, 7.66, 20.27], [-1.97, 6.29, 19.98], [-1.94, 3.49, 20.02], [0.47, 4.9, 20.04]], "relaxed_positions_A": [[1.19, 2.06, 7.08], [-1.23, 3.4, 6.97], [3.61, 0.73, 6.97], [2.38, 0.0, 9.17], [2.39, 2.82, 9.18], [-0.0, 1.31, 9.18], [3.58, 2.06, 11.34], [1.24, 3.47, 11.34], [1.14, 0.67, 11.34], [1.2, 2.06, 13.52], [-1.23, 3.46, 13.54], [3.62, 0.67, 13.54], [-2.39, 8.23, 15.76], [2.36, 2.83, 15.73], [0.02, 1.28, 15.68], [3.58, 2.07, 17.86], [1.22, 3.5, 18.02], [1.19, 0.73, 18.0], [-1.19, 6.19, 7.08], [-3.61, 7.53, 6.97], [1.22, 4.86, 6.97], [-0.0, 4.13, 9.17], [0.0, 6.95, 9.18], [-2.38, 5.44, 9.18], [1.19, 6.19, 11.34], [-1.14, 7.59, 11.34], [-1.24, 4.79, 11.34], [-1.2, 6.2, 13.52], [-3.63, 7.59, 13.53], [1.23, 4.79, 13.54], [-0.01, 4.12, 15.77], [-0.03, 6.96, 15.69], [-2.38, 5.42, 15.7], [1.2, 6.24, 17.75], [-1.2, 7.59, 18.01], [-1.12, 4.86, 18.18], [5.96, 2.06, 7.08], [3.54, 3.4, 6.97], [8.37, 0.73, 6.97], [7.15, 0.0, 9.17], [7.15, 2.82, 9.18], [4.77, 1.31, 9.18], [8.34, 2.06, 11.34], [6.01, 3.47, 11.34], [5.91, 0.67, 11.34], [5.95, 2.06, 13.53], [3.53, 3.46, 13.54], [8.38, 0.66, 13.53], [2.39, 8.24, 15.77], [7.14, 2.84, 15.69], [4.78, 1.29, 15.72], [-1.15, 2.09, 17.75], [6.01, 3.41, 18.03], [6.0, 0.76, 18.01], [3.58, 6.19, 7.08], [1.16, 7.53, 6.97], [5.99, 4.86, 6.97], [4.77, 4.13, 9.17], [4.77, 6.95, 9.18], [2.38, 5.44, 9.18], [5.96, 6.19, 11.34], [3.63, 7.59, 11.34], [3.52, 4.79, 11.34], [3.57, 6.19, 13.52], [1.15, 7.59, 13.54], [6.0, 4.79, 13.54], [4.76, 4.12, 15.78], [4.75, 6.95, 15.69], [2.4, 5.42, 15.71], [5.93, 6.17, 17.77], [3.57, 7.66, 18.18], [3.52, 4.85, 18.02], [6.81, 2.15, 31.46], [4.42, 6.29, 31.49], [-0.34, 0.78, 31.48], [2.05, 7.66, 31.49], [3.63, 7.67, 29.27], [6.02, 3.53, 29.26], [6.01, 0.78, 29.26], [-1.14, 2.16, 29.26], [0.45, 2.16, 26.98], [7.6, 0.78, 26.98], [-1.93, 3.54, 26.98], [-4.32, 7.66, 26.98], [6.8, 2.16, 24.74], [4.42, 6.29, 24.69], [-0.35, 0.78, 24.69], [2.04, 7.66, 24.69], [3.63, 7.66, 22.39], [6.02, 3.51, 22.45], [6.02, 0.79, 22.44], [-1.16, 2.16, 22.44], [0.44, 2.15, 20.32], [7.58, 0.81, 20.07], [2.82, 6.26, 20.02], [-4.27, 7.66, 20.02], [2.04, 4.9, 31.46], [4.42, 0.78, 31.49], [4.43, 3.53, 31.48], [2.05, 2.15, 31.49], [3.63, 2.16, 29.27], [1.25, 6.28, 29.26], [1.25, 3.54, 29.26], [3.63, 4.91, 29.26], [5.22, 4.91, 26.98], [2.83, 3.54, 26.98], [2.84, 6.29, 26.98], [5.22, 2.16, 26.98], [2.04, 4.91, 24.74], [4.42, 0.79, 24.7], [4.42, 3.53, 24.7], [2.04, 2.16, 24.7], [3.62, 2.15, 22.39], [1.25, 6.27, 22.44], [1.25, 3.54, 22.44], [3.61, 4.91, 22.44], [5.22, 4.91, 20.34], [2.83, 3.52, 20.07], [2.82, 0.77, 20.06], [5.22, 2.16, 20.06], [-2.72, 7.66, 31.46], [-0.34, 3.54, 31.49], [-0.34, 6.28, 31.48], [-2.72, 4.9, 31.49], [-1.14, 4.91, 29.27], [1.25, 0.78, 29.26], [-3.52, 6.29, 29.26], [-1.14, 7.66, 29.26], [0.45, 7.66, 26.98], [-1.93, 6.29, 26.98], [2.84, 0.78, 26.98], [0.45, 4.91, 26.98], [-2.73, 7.66, 24.73], [-0.35, 3.54, 24.7], [-0.34, 6.28, 24.69], [-2.72, 4.91, 24.69], [-1.14, 4.91, 22.39], [1.25, 0.77, 22.44], [-3.51, 6.31, 22.42], [-1.15, 7.66, 22.44], [0.45, 7.65, 20.32], [-1.95, 6.32, 20.01], [-1.94, 3.51, 20.02], [0.49, 4.9, 20.07]], "largest_force_eV_per_A": 0.03}, "run_times": ["structure search with the learned potential PET-MAD and D3 (144 atoms): 195 s on 16 vCPUs (AMD EPYC).", "r²SCAN+rVV10 relaxation of a slab in our DFT code, 3 runs (72 to 144 atoms): 83 to 341 s each on 16 vCPUs (AMD EPYC).", "r²SCAN+rVV10 single point of a slab in our DFT code, 3 runs (72 to 144 atoms): 63 to 362 s each on 16 vCPUs (AMD EPYC, Intel Xeon)."]}